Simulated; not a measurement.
{"property": "core-level binding energies and their shifts (XPS)", "surface": "Si(100)-(2×1), with one OH and one H on each dimer, and every OH on the same side of the row", "species": "MeSO3H (methanesulfonic acid), after a reaction on the surface. It is split into CH4O2S (with no bond to the surface) and O (bonded to the surface's Si). Within the adsorbate 1 S–O bond opened. Within the slab 1 Si–Si bond opened.", "structure_from": "r²SCAN+rVV10 in our DFT code relaxed it, after a search with a learned potential. That search was for the whole adsorbate and met this product on the way, so other products may lie lower, and the barrier to it wasn't calculated. In that functional it lies at -2.46 eV from the clean slab and the free adsorbate.", "series": ["Core levels of the products of the adsorption of MeSO3H on Si(100), changing how the surface is ended"], "slab": "The slab was cut from the bulk crystal, with 7 atomic layers and an H-capped back. The lowest 2 layers and their H are held. The best arrangements from annealing with the learned potential PET-MAD-S were at most 0.01 eV lower in DFT. Here its cell has 56 Si, 28 H, 7 O, C and S in all, on 1.18 nm², which makes 0.85 of the added species per nm². The clean face is metastable, as a rearranged form of a slab of 84 atoms lies about 0.8 eV lower in r²SCAN+rVV10.", "definition": "A binding energy is the energy that takes one electron out of that atom's core shell, with the other electrons relaxed and the nuclei held, as in the main line of an X-ray photoelectron spectrum (XPS). It counts from the clean face's vacuum level, with the substrate's own lines held where they are on the clean face, as spectra are aligned in practice. A measured spectrum counts from the sample's Fermi level, and so lies several eV lower, so it's the distances between the lines here, the substrate's included, that compare with one. A shift is this line less the other, so that a positive one is a higher binding energy. Its initial-state part is the change in the depth of the shell's Kohn–Sham level without a hole, and its final-state part is the rest, which is negative where the hole is better screened. Satellites, multiplets and vibrations are left out.", "method": "Plane-wave PAW DFT in VASP 6.6.1, in r²SCAN, HSE06 and PBEsol, all on that one structure, with a cutoff of 450 eV, real-space projectors, Gaussian smearing of 0.05 eV, a shifted 2×2 mesh, and the Coulomb kernel cut off across the vacuum. The PAW files are Si_GW, H, O, C and S_GW. Each energy is the difference of two self-consistent total energies, with and without the hole (ΔSCF). The hole is spherical and has no spin, and the rest of the core is frozen. The runs have no spin. The electron leaves the slab. Our own classical correction turns the thin slab, with a hole in every cell, into a thick solid with one hole. It treats the hole as a charge in a layered dielectric (after Komsa and Pasquarello, Phys. Rev. Lett. 110, 095505, 2013), whose permittivity is the slab's own answer to a field in r²SCAN. With a hole the bands' fillings are held, with few or no empty bands, so VASP's warnings of too few bands and of their order are expected. The energy is minimised until a step gains under 3 meV, or for at most 16 steps (twice, if those still gain over 30), in PBEsol from the ground state's orbitals, and then in each other functional from the last one's. That aims at the state which grows out of the ground state, though where the hole pulls an empty level down, electrons can drift into it. HSE06 took one point of that mesh, plus r²SCAN's change from there to the whole mesh. Charges are Bader's, from critic2, and count the hole's own. They're only a rough guide to a shift, since a hole makes its atom's basin swell, and the border between two atoms of one element moves easily. So a species' gain of Bader electrons overstates what the hole draws from the slab, most of all where its atom is bonded to the surface. A bond here is a distance within about 0.4 Å of the sum of two covalent radii.", "scale": "The calculation gives only differences, so each functional is made to match one measured line of each element, which no shift depends on: O 1s at 539.9 eV in H2O gas (as given by Ozaki et al., 2016); S 2p3/2 at 170.2 eV in H2S gas (as given by Jolly, 1980); C 1s at 290.84 eV in CH4 gas (as given by Wang and Chong, 2025); Si 2p3/2 at 107.1 eV in SiH4 gas (our estimate from the 107.3 eV that Ozaki et al., 2016 give for Si 2p, which we take for the doublet's centre).", "known_errors": "Our lab check was on bare and ended faces of Si, Ge, diamond and SiC, small organic molecules on Si and Ge, and bare III–V faces. r²SCAN missed 31 measured shifts between two lines of one element in one sample by 0.12 eV on average, or 25% of their mean size (HSE06 by 0.12 eV and PBEsol by 0.14 eV), and by 0.6 at most, and had the right sign in 24 of the 25 of 0.2 eV or more. It missed 6 distances between lines of unlike elements by 0.17 eV on average, or 0.06% (HSE06 by 0.16 eV and PBEsol by 0.24 eV), and by 0.3 at most. In a change of those from one species or surface to another it missed by 0.23 eV, or 25% of the changes' mean size. That met our own marks. It had no case like this one, with such a species on this sort of substrate, so these values' errors may be larger. On the molecules by which we chose the PAW files, r²SCAN's shifts differed on average from those of all-electron PySCF, whose whole core relaxes, by 0.03 eV for O (2%; 8 molecules; 0.05 eV in the final-state part alone), 0.29 eV for S (6%; 6 molecules; 0.05 eV in the final-state part alone), 0.05 eV for C (1%; 10 molecules; 0.03 eV in the final-state part alone) and 0.18 eV for Si (7%; 6 molecules; 0.11 eV in the final-state part alone). In tests on a few insulators and semiconductors, a line moved by 0.03 eV on average and 0.16 at most with the holes twice as far apart, at the same coverage (21 holes, in PBEsol); by 0.03 eV on average and 0.10 at most with a thicker slab (9 holes, in PBEsol); by 0.01 eV on average and 0.08 at most with a finer k-mesh (15 holes, in PBEsol); by 0.03 eV on average and 0.13 at most with a cutoff of 600 eV and exact projectors (9 holes, in r²SCAN). No shift of a surface species from a free molecule was checked against measurements, and such a one also has the error of the face's vacuum level. The lines are for this coverage, and include the field of the species in the other cells. In three PBEsol tests outside metals, a quarter of the coverage moved a line by 0.14 to 0.37 eV, or 14 to 27% of the species' change to the vacuum level. A line also depends on its structure: bonds 0.02 Å shorter moved one molecule's Hf 4f by 0.22 eV.", "substrate": {"about": "Its own lines are of a hole on one atom near the clean slab's middle, which is only 6 Å under its outermost atoms, moved by their initial-state shifts to the mean of that element's atoms there.", "binding_energy_eV": {"Si 2p3/2": {"r²SCAN": 103.57, "HSE06": 103.68, "PBEsol": 103.71}}, "standard_deviation_of_those_atoms'_levels_in_r²SCAN_eV": {"Si": 0.15}, "electronic_permittivity_in_the_slab's_middle_in_r²SCAN": 11.2, "change_of_the_vacuum_level_from_the_clean_face's_in_r²SCAN_eV": 0.27}, "lines": [{"line": "O 1s", "atom": "O1", "which_is": "O, bonded to 2 Si of the surface", "atoms_like_it_with_itself": 1, "bond_lengths_ang": {"surface Si": [1.65, 1.66]}, "height_over_the_clean_face's_outermost_heavy_atom_ang": -0.9, "binding_energy_eV": {"r²SCAN": 535.7, "HSE06": 535.64, "PBEsol": 535.72}, "shifts": [{"from": "free MeSO3H's O bonded to S", "eV": {"r²SCAN": -2.74, "HSE06": -2.8, "PBEsol": -2.8}, "initial-state_part_in_r²SCAN_eV": -0.08, "final-state_part_in_r²SCAN_eV": -2.66}], "in_r²SCAN": {"bader_charge_without_and_with_the_hole_e": [-1.63, -0.96], "species'_gain_of_bader_electrons_with_the_hole": 0.29, "correction_for_the_hole's_images_already_included_eV": 2.53}}, {"line": "S 2p3/2", "atom": "S2", "which_is": "S in CH4O2S (which has no bond to the surface), bonded to 2 O and C", "atoms_like_it_with_itself": 1, "bond_lengths_ang": {"O": [1.47, 1.64], "C": [1.79]}, "height_over_the_clean_face's_outermost_heavy_atom_ang": 1.4, "binding_energy_eV": {"r²SCAN": 170.75, "HSE06": 170.9, "PBEsol": 170.56}, "shifts": [{"from": "free MeSO3H's S bonded to 3 O and C", "eV": {"r²SCAN": -4.12, "HSE06": -4.17, "PBEsol": -3.99}, "initial-state_part_in_r²SCAN_eV": -2.53, "final-state_part_in_r²SCAN_eV": -1.59}], "in_r²SCAN": {"bader_charge_without_and_with_the_hole_e": [1.86, 1.39], "species'_gain_of_bader_electrons_with_the_hole": 0.13, "correction_for_the_hole's_images_already_included_eV": 3.13}}, {"line": "C 1s", "atom": "C3", "which_is": "C in CH4O2S (which has no bond to the surface), bonded to 3 H and S", "atoms_like_it_with_itself": 1, "bond_lengths_ang": {"H": [1.09, 1.09, 1.09], "S": [1.79]}, "height_over_the_clean_face's_outermost_heavy_atom_ang": 2.6, "binding_energy_eV": {"r²SCAN": 289.64, "HSE06": 289.7, "PBEsol": 289.59}, "shifts": [{"from": "free MeSO3H's C bonded to 3 H and S", "eV": {"r²SCAN": -2.49, "HSE06": -2.51, "PBEsol": -2.51}, "initial-state_part_in_r²SCAN_eV": -1.06, "final-state_part_in_r²SCAN_eV": -1.43}], "in_r²SCAN": {"bader_charge_without_and_with_the_hole_e": [-0.11, -1.15], "species'_gain_of_bader_electrons_with_the_hole": 0.1, "correction_for_the_hole's_images_already_included_eV": 3.3}}, {"line": "O 1s", "atom": "O4", "which_is": "O in CH4O2S (which has no bond to the surface), bonded to S", "atoms_like_it_with_itself": 1, "bond_lengths_ang": {"S": [1.47]}, "height_over_the_clean_face's_outermost_heavy_atom_ang": 1.3, "binding_energy_eV": {"r²SCAN": 535.38, "HSE06": 535.33, "PBEsol": 535.44}, "shifts": [{"from": "free MeSO3H's O bonded to S", "eV": {"r²SCAN": -3.06, "HSE06": -3.12, "PBEsol": -3.08}, "initial-state_part_in_r²SCAN_eV": -1.15, "final-state_part_in_r²SCAN_eV": -1.91}], "in_r²SCAN": {"bader_charge_without_and_with_the_hole_e": [-1.3, -0.74], "species'_gain_of_bader_electrons_with_the_hole": 0.12, "correction_for_the_hole's_images_already_included_eV": 3.11}}, {"line": "O 1s", "atom": "O5", "which_is": "O in CH4O2S (which has no bond to the surface), bonded to H and S", "atoms_like_it_with_itself": 1, "bond_lengths_ang": {"H": [0.98], "S": [1.64]}, "hydrogen_bonds": ["donated to O, 1.87 Å from the H"], "height_over_the_clean_face's_outermost_heavy_atom_ang": 2.3, "binding_energy_eV": {"r²SCAN": 537.15, "HSE06": 537.13, "PBEsol": 537.09}, "shifts": [{"from": "free MeSO3H's O bonded to H and S", "eV": {"r²SCAN": -3.15, "HSE06": -3.19, "PBEsol": -3.16}, "initial-state_part_in_r²SCAN_eV": -1.27, "final-state_part_in_r²SCAN_eV": -1.88}], "in_r²SCAN": {"bader_charge_without_and_with_the_hole_e": [-1.23, -0.82], "species'_gain_of_bader_electrons_with_the_hole": 0.13, "correction_for_the_hole's_images_already_included_eV": 3.16}}, {"line": "Si 2p3/2", "atom": "Si6", "which_is": "surface Si bonded to O and 2 Si, and to O of the species", "atoms_like_it_with_itself": 1, "bond_lengths_ang": {"O": [1.65], "Si": [2.35, 2.37], "species O": [1.65]}, "height_over_the_clean_face's_outermost_heavy_atom_ang": -1.4, "binding_energy_eV": {"r²SCAN": 105.28, "HSE06": 105.37, "PBEsol": 105.22}, "shifts": [{"from": "the substrate's own line", "eV": {"r²SCAN": 1.71, "HSE06": 1.69, "PBEsol": 1.51}, "initial-state_part_in_r²SCAN_eV": 0.93, "final-state_part_in_r²SCAN_eV": 0.78}], "in_r²SCAN": {"bader_charge_without_and_with_the_hole_e": [1.71, 0.9], "correction_for_the_hole's_images_already_included_eV": 2.46}}, {"line": "Si 2p3/2", "atom": "Si7", "which_is": "surface Si bonded to H and 2 Si, and to O of the species", "atoms_like_it_with_itself": 1, "bond_lengths_ang": {"H": [1.48], "Si": [2.35, 2.36], "species O": [1.66]}, "height_over_the_clean_face's_outermost_heavy_atom_ang": -1.4, "binding_energy_eV": {"r²SCAN": 104.7, "HSE06": 104.78, "PBEsol": 104.69}, "shifts": [{"from": "the substrate's own line", "eV": {"r²SCAN": 1.13, "HSE06": 1.1, "PBEsol": 0.98}, "initial-state_part_in_r²SCAN_eV": 0.47, "final-state_part_in_r²SCAN_eV": 0.66}], "in_r²SCAN": {"bader_charge_without_and_with_the_hole_e": [1.54, 0.5], "correction_for_the_hole's_images_already_included_eV": 2.45}}], "agreement_of_the_functionals": {"shifts_whose_sign_they_agree_on": 7, "shifts_whose_sign_they_disagree_on": 0, "their_mean_span": "0.10 eV, or 4% of the shifts' mean size"}, "clean_face's_top_atoms'_binding_energies_in_r²SCAN_eV": ["O bonded to H and Si, 0.0 Å deep: 536.60", "Si bonded to O and 3 Si, 1.5 Å deep: 104.55", "Si bonded to H and 3 Si, 1.5 Å deep: 103.77", "Si bonded to 4 Si, 2.8 Å deep: 103.48"], "structure": {"about": "In Å, with z along the outward normal. The atoms with lines are numbered, and the rest of the species and the slab's nearest atoms follow.", "cell_ang": [[10.872, 0.0, 0.0], [0.0, 10.872, 0.0], [0.0, 0.0, 24.0]], "atoms": ["O1 0.00 0.00 0.00", "S2 -1.47 -1.20 2.26", "C3 -0.91 0.00 3.47", "O4 -0.41 -2.22 2.20", "O5 -2.70 -1.76 3.20", "Si6 -1.15 1.05 -0.55", "Si7 1.04 -1.17 -0.53", "H -1.69 0.74 3.62", "H -0.01 0.45 3.07", "H -0.70 -0.55 4.39", "H -3.40 -1.98 2.55", "H 1.74 -1.77 0.63", "O -1.84 1.81 0.74", "O -4.31 -1.74 0.93", "H -1.35 2.57 1.08", "H -4.75 -0.89 1.05", "Si -0.03 2.59 -1.92", "Si 2.59 -0.03 -1.89", "Si -0.16 -2.76 -1.80", "Si -2.78 -0.14 -1.78", "H -1.68 -4.12 0.78", "Si -3.72 -2.00 -0.64", "Si -1.98 -3.69 -0.61"]}, "run_times": ["the ground state of a slab in VASP, in PBEsol and then r²SCAN, with its answer to a field (93 atoms): 408 s on 16 vCPUs (Intel Xeon).", "the ground state of a slab in VASP, in PBEsol and then r²SCAN and then HSE06 (93 atoms): 735 s on 16 vCPUs (Intel Xeon).", "a core hole of a slab in VASP, in PBEsol and then r²SCAN, 7 runs (93 atoms): 245 to 421 s each on 16 vCPUs (AMD EPYC, Intel Xeon).", "a core hole of a slab in VASP, in PBEsol and then r²SCAN and then HSE06, 7 runs (93 atoms): 360 to 573 s each on 16 vCPUs (AMD EPYC, Intel Xeon)."]}